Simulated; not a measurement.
{"series": "the O 1s line of O that is bonded to two W and one Al at an interface, from that of the amorphous Al₂O₃ there, by the stack", "what_changes": "the stack, and the atom's own place and strain", "about": "These values are gathered from the members' own records, and the series may have further members that aren't given here. A pair of members is compared in the methods that have both. The methods disagree on it if two put it in opposite orders, each by more than any stated margin, and it's otherwise too close to tell if one is within that margin. Signs are counted likewise. A percentage is null where the mean size is within the margin. Agreement between methods doesn't show that they're right.", "quantities": [{"quantity": "its shift, in eV", "methods_and_checks": ["XPS binding energies by ΔSCF in VASP 6.6.1, with plane waves to 420 eV and PAW potentials, in the meta-GGA r²SCAN, the meta-GGA LAK and the GGA PBEsol, each self-consistent. A binding energy is the total energy with one core electron taken from one atom, less the ground state's, with the atoms held. The valence electrons relax about the hole. The hole is spherical and has no spin, and the other core electrons are frozen, so there are no multiplets, spin–orbit splittings, satellites or widths. The structures were relaxed beforehand in our DFT code's r²SCAN. The runs have the one k-point (¼, ¼, 0), 0.2 eV of Gaussian smearing and no spin. The electron goes to the Fermi level, so the cell stays neutral. The hole's periodic images are removed by this study's own model of a Gaussian charge between grounded plates, with the oxide's calculated optical permittivity. The metal's electrons screen the hole, partly on its own atom, whose gain is counted in the bands within about 1 eV of the Fermi level. Holes are made only in the metal and within about 5.5 Å of it, since in so small a cell a further one and its images can pull the oxide's conduction band down to the Fermi level. Each binding energy is calculated as a difference from the same line in a gas, and put on an absolute scale by the measured O 1s at 539.9 eV in H₂O (as given in Huang, J. Chem. Theory Comput., 20, 7990, 2024). A shift uses no measured value. Against measurements, this study's HSE06 values (r²SCAN's at metals) were off on average by 0.32 eV (28.4%) in 55 shifts of atoms at interfaces or defects (with the right sign in 50 of the 51 of 0.3 eV or more), 0.33 eV (12.1%) in 16 shifts between layers (with the right sign in 16 of the 16 of 0.3 eV or more) and 0.42 eV (42% of a typical shift of 1 eV) in 38 lines counted from another element's or from a metal's Fermi level. Our marks are 25% with nine right signs in ten for each of the first two groups, and 0.5 eV for the third. By those, the first misses. Without GeO₂'s values, whose miss led us to change Ge's PAW file, the first group was 0.29 eV (26.6%) off, and the first misses. 49 more measured values have no calculated one. A measured peak's assignment to a bonding is itself often inferred, and some were measured on another shell, as Ga's and Ge's 3d. Of the shifts in the first two groups, O's 12 were 0.50 eV (32.1%) off. As a test of the frozen core, HSE06's shifts between gas molecules were set against all-electron ΔSCF in PySCF: O 1s was, on average over 15 shifts, 0.02 eV (1%) off. Each value is one atom's, in one small model, and atoms of one bonding differ by a few tenths of an eV in a glass. The core is frozen but for the hole."], "members": [{"member": "O118 in a stack of amorphous Al₂O₃ between W(110) electrodes, 1.5 Å into the amorphous Al₂O₃ from the electrode's outer plane at interface 1", "note": "At a gate the oxide's mean line has the screening of up to three holes, which the metal screens unevenly, so it's uncertain by a few tenths of an eV.", "r²SCAN": -1.38, "LAK": -1.46, "PBEsol": -1.17}, {"member": "O246 in a stack of amorphous Al₂O₃ between W(110) electrodes with 6.2 more O per nm², 1.7 Å into the amorphous Al₂O₃ from the electrode's outer plane at interface 1", "note": "At a gate the oxide's mean line has the screening of up to three holes, which the metal screens unevenly, so it's uncertain by a few tenths of an eV.", "r²SCAN": -1.35, "LAK": -1.45, "PBEsol": -1.13}], "agreement": {"margin": 0.1, "all methods": {"on_each_member's_sign": {"agree": 2, "disagree": 0}, "on_each_pair's_order": {"agree": 0, "disagree": 0, "too_close_to_tell": 1}}, "LAK against r²SCAN": {"on_each_member's_sign": {"agree": 2, "disagree": 0}, "on_each_pair's_order": {"agree": 0, "disagree": 0, "too_close_to_tell": 1}, "mean_difference": -0.09, "mean_absolute_difference_as_percent_of_the_mean_size": 6.6, "mean_absolute_difference_in_changes_between_members_as_percent_of_their_mean_size": null}, "PBEsol against r²SCAN": {"on_each_member's_sign": {"agree": 2, "disagree": 0}, "on_each_pair's_order": {"agree": 0, "disagree": 0, "too_close_to_tell": 1}, "mean_difference": 0.215, "mean_absolute_difference_as_percent_of_the_mean_size": 15.8, "mean_absolute_difference_in_changes_between_members_as_percent_of_their_mean_size": null}}}]}